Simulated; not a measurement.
{"series": "Ions by the loss of Me from IrMeFₙ, in the gas", "what_changes": "the number of F ligands, n", "about": "These values are gathered from the members' own records, and the series may have further members that aren't given here. A pair of members is compared in the methods that have both. The methods disagree on it if two put it in opposite orders, each by more than any stated margin, and it's otherwise too close to tell if one is within that margin. Signs are counted likewise. A percentage is null where the mean size is within the margin. Agreement between methods doesn't show that they're right.", "quantities": [{"quantity": "the threshold at 0 K of dissociative attachment, with the electron on what is lost, in eV", "methods_and_checks": ["A threshold is the least energy that an electron has to bring for the parts at rest, with no barrier or resonance calculated, and a negative one means that the step gives out energy. Single points in PySCF, in a triple-zeta basis with diffuse functions (quadruple zeta for CCSD(T)), on ωB97X-D3(BJ) structures, with a shared spin–orbit shift and, unless the value is vertical, zero-point energy. A member may never have been made. Each ion has the lowest form that any start reached. Other isomers weren't searched for, and may lie lower. Thresholds of attachment aren't checked against measurements."], "members": [{"member": "e⁻ + IrMe → Ir + CH3⁻", "ωB97M-V": 2.79, "PBE0-D3(BJ)": 2.84, "r²SCAN-D4": 3.01, "B2GP-PLYP-D3(BJ)": 2.9, "CCSD(T)": 2.81}, {"member": "e⁻ + IrMeF → IrF + CH3⁻", "note": "IrMeF has 1 further Ir–H contact at a bonding distance (1.93 Å). The spin–orbit shift, which is only rough for a transition metal's ions, is 0.38 eV for this value. The quartet of IrMeF lies too close to its doublet to be sure of its spin.", "ωB97M-V": 2.7, "PBE0-D3(BJ)": 2.93, "r²SCAN-D4": 2.91, "B2GP-PLYP-D3(BJ)": 2.91, "CCSD(T)": 2.85}, {"member": "e⁻ + IrMeF2 → IrF2 + CH3⁻", "ωB97M-V": 2.3, "PBE0-D3(BJ)": 2.58, "r²SCAN-D4": 2.92, "B2GP-PLYP-D3(BJ)": 2.58, "CCSD(T)": 2.49}, {"member": "e⁻ + IrMeF3 → IrF3 + CH3⁻", "note": "The doublet of IrMeF3 lies too close to its quartet to be sure of its spin.", "ωB97M-V": 2.04, "PBE0-D3(BJ)": 2.27, "r²SCAN-D4": 2.44, "B2GP-PLYP-D3(BJ)": 2.18, "CCSD(T)": 2.06}], "agreement": {"margin": 0.05, "all methods": {"on_each_member's_sign": {"agree": 4, "disagree": 0}, "on_each_pair's_order": {"agree": 4, "disagree": 1, "too_close_to_tell": 1}}, "PBE0-D3(BJ) against ωB97M-V": {"on_each_member's_sign": {"agree": 4, "disagree": 0}, "on_each_pair's_order": {"agree": 5, "disagree": 1}, "mean_difference": 0.198, "mean_absolute_difference_as_percent_of_the_mean_size": 8.0, "mean_absolute_difference_in_changes_between_members_as_percent_of_their_mean_size": 26.0}, "r²SCAN-D4 against ωB97M-V": {"on_each_member's_sign": {"agree": 4, "disagree": 0}, "on_each_pair's_order": {"agree": 5, "disagree": 0, "too_close_to_tell": 1}, "mean_difference": 0.362, "mean_absolute_difference_as_percent_of_the_mean_size": 14.8, "mean_absolute_difference_in_changes_between_members_as_percent_of_their_mean_size": 53.2}, "B2GP-PLYP-D3(BJ) against ωB97M-V": {"on_each_member's_sign": {"agree": 4, "disagree": 0}, "on_each_pair's_order": {"agree": 5, "disagree": 0, "too_close_to_tell": 1}, "mean_difference": 0.185, "mean_absolute_difference_as_percent_of_the_mean_size": 7.5, "mean_absolute_difference_in_changes_between_members_as_percent_of_their_mean_size": 21.9}, "CCSD(T) against ωB97M-V": {"on_each_member's_sign": {"agree": 4, "disagree": 0}, "on_each_pair's_order": {"agree": 5, "disagree": 0, "too_close_to_tell": 1}, "mean_difference": 0.095, "mean_absolute_difference_as_percent_of_the_mean_size": 3.9, "mean_absolute_difference_in_changes_between_members_as_percent_of_their_mean_size": 24.2}}}, {"quantity": "the threshold at 0 K of dissociative ionisation, in eV", "methods_and_checks": ["A threshold is the least energy that an electron has to bring for the parts at rest, with no barrier or resonance calculated, and a negative one means that the step gives out energy. Single points in PySCF, in a triple-zeta basis with diffuse functions (quadruple zeta for CCSD(T)), on ωB97X-D3(BJ) structures, with a shared spin–orbit shift and, unless the value is vertical, zero-point energy. A member may never have been made. Each ion has the lowest form that any start reached. Other isomers weren't searched for, and may lie lower. The check that follows covers only the members that are marked as within it. On 16 measured thresholds of dissociative ionisation (of halomethanes, three hydrides and three carbonyls), ωB97M-V is off by a mean of 0.25 eV (2.1%), which passes the limit of 3% that was set beforehand, as do its trends."], "members": [{"member": "e⁻ + IrMe → Ir⁺ + CH3 + 2 e⁻", "note": "The methods disagree on the spin of Ir⁺: the triplet is lower in ωB97M-V, by up to 0.13 eV. The relaxed Ir⁺ is taken as the quintet in every method.", "ωB97M-V": 11.71, "PBE0-D3(BJ)": 11.62, "r²SCAN-D4": 11.72, "B2GP-PLYP-D3(BJ)": 11.66, "CCSD(T)": 11.54}, {"member": "e⁻ + IrMeF → IrF⁺ + CH3 + 2 e⁻", "note": "IrMeF has 1 further Ir–H contact at a bonding distance (1.93 Å). The quartet of IrMeF lies too close to its doublet to be sure of its spin.", "ωB97M-V": 12.09, "PBE0-D3(BJ)": 12.2, "r²SCAN-D4": 12.27, "B2GP-PLYP-D3(BJ)": 12.29, "CCSD(T)": 12.28}, {"member": "e⁻ + IrMeF2 → IrF2⁺ + CH3 + 2 e⁻", "ωB97M-V": 13.05, "PBE0-D3(BJ)": 12.96, "r²SCAN-D4": 12.9, "B2GP-PLYP-D3(BJ)": 13.09, "CCSD(T)": 13.07}, {"member": "e⁻ + IrMeF3 → IrF3⁺ + CH3 + 2 e⁻", "note": "The methods disagree on the spin of IrF3⁺: the quartet is lower in PBE0-D3(BJ) and r²SCAN-D4, by up to 0.18 eV. The relaxed IrF3⁺ is taken as the doublet in every method. The spin–orbit shift, which is only rough for a transition metal's ions, is 0.40 eV for this value. Its own record has more doubts.", "ωB97M-V": 12.93, "PBE0-D3(BJ)": 12.94, "r²SCAN-D4": 12.94, "B2GP-PLYP-D3(BJ)": 12.87, "CCSD(T)": 12.94}], "agreement": {"margin": 0.05, "all methods": {"on_each_member's_sign": {"agree": 4, "disagree": 0}, "on_each_pair's_order": {"agree": 5, "disagree": 0, "too_close_to_tell": 1}}, "PBE0-D3(BJ) against ωB97M-V": {"on_each_member's_sign": {"agree": 4, "disagree": 0}, "on_each_pair's_order": {"agree": 5, "disagree": 0, "too_close_to_tell": 1}, "mean_difference": -0.015, "mean_absolute_difference_as_percent_of_the_mean_size": 0.6, "mean_absolute_difference_in_changes_between_members_as_percent_of_their_mean_size": 14.4}, "r²SCAN-D4 against ωB97M-V": {"on_each_member's_sign": {"agree": 4, "disagree": 0}, "on_each_pair's_order": {"agree": 5, "disagree": 0, "too_close_to_tell": 1}, "mean_difference": 0.0125, "mean_absolute_difference_as_percent_of_the_mean_size": 0.7, "mean_absolute_difference_in_changes_between_members_as_percent_of_their_mean_size": 20.4}, "B2GP-PLYP-D3(BJ) against ωB97M-V": {"on_each_member's_sign": {"agree": 4, "disagree": 0}, "on_each_pair's_order": {"agree": 6, "disagree": 0}, "mean_difference": 0.0325, "mean_absolute_difference_as_percent_of_the_mean_size": 0.7, "mean_absolute_difference_in_changes_between_members_as_percent_of_their_mean_size": 17.9}, "CCSD(T) against ωB97M-V": {"on_each_member's_sign": {"agree": 4, "disagree": 0}, "on_each_pair's_order": {"agree": 6, "disagree": 0}, "mean_difference": 0.0125, "mean_absolute_difference_as_percent_of_the_mean_size": 0.8, "mean_absolute_difference_in_changes_between_members_as_percent_of_their_mean_size": 22.4}}}, {"quantity": "the threshold at 0 K of dissociative attachment, with the electron on what remains, in eV", "methods_and_checks": ["A threshold is the least energy that an electron has to bring for the parts at rest, with no barrier or resonance calculated, and a negative one means that the step gives out energy. Single points in PySCF, in a triple-zeta basis with diffuse functions (quadruple zeta for CCSD(T)), on ωB97X-D3(BJ) structures, with a shared spin–orbit shift and, unless the value is vertical, zero-point energy. A member may never have been made. Each ion has the lowest form that any start reached. Other isomers weren't searched for, and may lie lower. Thresholds of attachment aren't checked against measurements."], "members": [{"member": "e⁻ + IrMe → Ir⁻ + CH3", "ωB97M-V": 1.45, "PBE0-D3(BJ)": 1.35, "r²SCAN-D4": 1.29, "B2GP-PLYP-D3(BJ)": 1.35, "CCSD(T)": 1.21}, {"member": "e⁻ + IrMeF → IrF⁻ + CH3", "note": "IrMeF has 1 further Ir–H contact at a bonding distance (1.93 Å). The quartet of IrMeF lies too close to its doublet to be sure of its spin.", "ωB97M-V": 1.14, "PBE0-D3(BJ)": 1.13, "r²SCAN-D4": 0.99, "B2GP-PLYP-D3(BJ)": 1.11, "CCSD(T)": 1.0}, {"member": "e⁻ + IrMeF2 → IrF2⁻ + CH3", "ωB97M-V": -0.15, "PBE0-D3(BJ)": -0.04, "r²SCAN-D4": -0.01, "B2GP-PLYP-D3(BJ)": -0.19, "CCSD(T)": -0.24}, {"member": "e⁻ + IrMeF3 → IrF3⁻ + CH3", "note": "The doublet of IrMeF3 lies too close to its quartet to be sure of its spin. The doublet of IrF3⁻ lies too close to its quartet to be sure of its spin.", "ωB97M-V": -0.85, "PBE0-D3(BJ)": -0.63, "r²SCAN-D4": -0.47, "B2GP-PLYP-D3(BJ)": -0.82, "CCSD(T)": -0.9}], "agreement": {"margin": 0.05, "all methods": {"on_each_member's_sign": {"agree": 3, "disagree": 0, "too_close_to_tell": 1}, "on_each_pair's_order": {"agree": 6, "disagree": 0}}, "PBE0-D3(BJ) against ωB97M-V": {"on_each_member's_sign": {"agree": 3, "disagree": 0, "too_close_to_tell": 1}, "on_each_pair's_order": {"agree": 6, "disagree": 0}, "mean_difference": 0.055, "mean_absolute_difference_as_percent_of_the_mean_size": 12.3, "mean_absolute_difference_in_changes_between_members_as_percent_of_their_mean_size": 13.2}, "r²SCAN-D4 against ωB97M-V": {"on_each_member's_sign": {"agree": 3, "disagree": 0, "too_close_to_tell": 1}, "on_each_pair's_order": {"agree": 6, "disagree": 0}, "mean_difference": 0.0525, "mean_absolute_difference_as_percent_of_the_mean_size": 23.1, "mean_absolute_difference_in_changes_between_members_as_percent_of_their_mean_size": 23.3}, "B2GP-PLYP-D3(BJ) against ωB97M-V": {"on_each_member's_sign": {"agree": 4, "disagree": 0}, "on_each_pair's_order": {"agree": 6, "disagree": 0}, "mean_difference": -0.035, "mean_absolute_difference_as_percent_of_the_mean_size": 5.6, "mean_absolute_difference_in_changes_between_members_as_percent_of_their_mean_size": 4.9}, "CCSD(T) against ωB97M-V": {"on_each_member's_sign": {"agree": 4, "disagree": 0}, "on_each_pair's_order": {"agree": 6, "disagree": 0}, "mean_difference": -0.13, "mean_absolute_difference_as_percent_of_the_mean_size": 14.5, "mean_absolute_difference_in_changes_between_members_as_percent_of_their_mean_size": 7.6}}}]}